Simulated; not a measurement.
{"formula": "Sc3RhIr2", "space_group": "P4/mmm", "property": "Bader charges", "method": {"name": "r²SCAN, with Bader's analysis of the density", "program": "our DFT code", "known_error": "In our tests on over 100 crystals, our DFT code's and VASP's mean charges of an element differed by 0.01 e in the median, and by about 0.3 e at most, in perchlorates, where our DFT code's match a calculation with all the electrons."}, "notes": ["A Bader charge is not an oxidation state: in a salt it's usually smaller, and in an alloy it also counts how the atoms share the space.", "Our own script averages the atoms' charges, and gives any maximum of the density on a bond between two like atoms of a non-metal or metalloid to those atoms.", "Electrons between the atoms, as in an electride, count as an atom's unless the density has a maximum there.", "The values leave out spin–orbit coupling."], "caution": "The crystal's structure or ground state is in some doubt; see the notes after the results.", "values": {"mean_charges_e": {"Sc": 1.62, "Rh": -1.47, "Ir": -1.69}, "mean_basin_volumes_Å3": {"Sc": 9.6, "Rh": 22.4, "Ir": 24.0}}, "structure": {"cell": {"a": 3.21, "c": 9.637}, "sites": [["Sc", "1a", 0, 0, 0], ["Sc", "2g", 0, 0, 0.3342], ["Rh", "1d", 0.5, 0.5, 0.5], ["Ir", "2h", 0.5, 0.5, 0.1679]], "relaxed_in": "r²SCAN", "starting_structure": "a calculated one from the Alexandria database"}, "ground_state": {"method": "r²SCAN", "program": "our DFT code", "energy_above_hull_meV_per_atom": 7, "magnetic_order": "none"}, "notes_on_the_results": {"notes": ["The remaining notes are on the crystal's structure and ground state.", "Another structure of this formula, one from Alexandria in space group P-3m1, lies 5 meV per atom below the crystal."]}, "run_times": {"this_property": ["Our DFT code, r²SCAN single point with Bader charges (6 atoms, 864 k-points): 13 s on 4 vCPUs (Intel Xeon)."]}}